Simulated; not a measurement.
{"formula": "CsGd2F7", "space_group": "Cmmm", "property": "band gap", "method": {"name": "HSE06, without phonons or spin–orbit coupling", "program": "dft", "known_error": "In our tests on 19 halides to which it gave over 6 eV, HSE06 was 2 eV narrower than the measured gap on average."}, "notes": ["Whether the gap is direct is judged in the zone of the magnetic cell, which is twice as large as the crystal's primitive cell and folds its bands.", "HSE06 with spin–orbit coupling isn't set up here for magnets.", "The remaining notes are on the crystal's structure and ground state.", "r²SCAN can choose the wrong magnetic order, or give one to a crystal that really has none."], "caution": "The crystal's structure or ground state is in some doubt; see the notes after the results.", "structure": {"cell": {"a": 7.139, "b": 11.686, "c": 4.47}, "sites": [["Cs", "2a", 0, 0, 0], ["Gd", "4j", 0, 0.3077, 0.5], ["F", "2c", 0.5, 0, 0.5], ["F", "4i", 0, 0.2949, 0], ["F", "8q", 0.1889, 0.1475, 0.5]], "relaxed_in": "r²SCAN", "starting_structure": "a calculated one, made by putting other elements into a structure from the Materials Project or the Crystallography Open Database and relaxing it with the learned potential PET-OMat"}, "values": {"band_gap_eV": 8.63, "gap_type": "direct", "least_direct_gap_eV": 8.63, "band_gap_with_spin_orbit_eV": null}, "ground_state": {"method": "r²SCAN", "program": "dft", "energy_above_hull_meV_per_atom": 27, "band_gap_eV": 6.39, "magnetic_order": "antiferromagnetic", "kind_of_order_is_decided_in_this_method": false}, "notes_on_the_results": {"notes": ["The remaining notes are on the crystal's structure and ground state.", "The magnetic order is undecided, since the lowest states are too close to rank with confidence.", "The gap depends on the order: in r²SCAN and on the same k-points, another state, with a net moment of 14.0 μB per formula unit, has a gap that is 0.11 eV narrower."]}, "run_times": {"this_property": ["HSE06 single point with band energies (20 atoms, 16 k-points, bands at 3 k-points, spin-polarised): 27 s on 16 vCPUs (AMD EPYC)."]}}